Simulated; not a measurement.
{"property": "core-level binding energies and their shifts (XPS)", "surface": "amorphous InGaZnO₄ with 6.9 OH per nm²", "species": "What this step leaves on the surface.", "step": "Later ligand exchange, on amorphous InGaZnO₄ with 6.9 OH per nm²: first Hf(NEtMe)₄ binds at O–H and loses NEtMe as HNEtMe; and in this step the grafted group loses NEtMe as HNEtMe to another O–H", "equation": "O–H* + O–Hf(NEtMe)₃* → (O)₂Hf(NEtMe)₂* + HNEtMe", "notation": "A star marks what is bound to the surface. The atoms before a grafted atom count the surface's hydrogens that its ligands have taken, and it may be bonded to more. NEtMe is ethylmethylamido.", "molecules": ["Hf(NEtMe)₄, tetrakis(ethylmethylamido)hafnium (TEMAH)", "HNEtMe, ethylmethylamine"], "structure_from": "r²SCAN+rVV10 in our DFT code relaxed it, after a search with a learned potential. In that functional the step's energy is +0.92 eV, where a negative one is downhill. That doesn't show that the step occurs, and the product may have lower forms.", "series": ["Core levels after a step on several surfaces: first Hf(NEtMe)₄ binds at X–H and loses NEtMe as HNEtMe; and in this step the grafted group loses NEtMe as HNEtMe to another X–H, changing the surface", "Core levels after a step on amorphous InGaZnO₄ with 6.9 OH per nm²: first M(NEtMe)₄ binds at O–H and loses NEtMe as HNEtMe; and in this step the grafted group loses NEtMe as HNEtMe to another O–H, changing the central atom M", "Core levels after a step on amorphous InGaZnO₄ with 6.9 OH per nm²: first HfL₄ binds at O–H and loses L as HL; and in this step the grafted group loses L as HL to another O–H, changing the ligand L", "Core levels after a step on amorphous InGaZnO₄ with 6.9 OH per nm²: Hf(NEtMe)₄ loses one NEtMe after another, the first as it arrives from the gas, changing the number of ligands already lost"], "slab": "The slab was cut from a glass that the learned potential PET-MAD-S 1.6 quenched from the melt, and that r²SCAN+rVV10 relaxed to zero stress. Its lower part is held, and carries three split water molecules. That potential placed the water, and annealed the slab, and r²SCAN+rVV10 then chose among several forms. Here its cell has 55 O, 12 Zn, 12 In, 12 Ga, 28 H, Hf, 6 C and 2 N in all, on 1.16 nm², which makes 0.86 of the added species per nm². This is one patch of 1.2 nm² of one glass, whose sites differ from each other and from other patches'. The clean face is metastable, as a rearranged form of a slab of 105 atoms lies about 0.4 eV lower in r²SCAN+rVV10.", "definition": "A binding energy is the energy that takes one electron out of that atom's core shell, with the other electrons relaxed and the nuclei held, as in the main line of an X-ray photoelectron spectrum (XPS). It counts from the clean face's vacuum level, with the substrate's own lines held where they are on the clean face, as spectra are aligned in practice. A measured spectrum counts from the sample's Fermi level, and so lies several eV lower, so it's the distances between the lines here, the substrate's included, that compare with one. A shift is this line less the other, so that a positive one is a higher binding energy. Its initial-state part is the change in the depth of the shell's Kohn–Sham level without a hole, and its final-state part is the rest, which is negative where the hole is better screened. Satellites, multiplets and vibrations are left out.", "method": "Plane-wave PAW DFT in VASP 6.6.1, in r²SCAN, HSE06 and PBEsol, all on that one structure, with a cutoff of 450 eV, real-space projectors, Gaussian smearing of 0.05 eV, the Γ point, and the Coulomb kernel cut off across the vacuum. The PAW files are O, Zn, In_d, Ga_d, H, Hf_sv_GW, C and N_GW. Each energy is the difference of two self-consistent total energies, with and without the hole (ΔSCF). The hole is spherical and has no spin, and the rest of the core is frozen. The runs have no spin. The electron leaves the slab. Our own classical correction turns the thin slab, with a hole in every cell, into a thick solid with one hole. It treats the hole as a charge in a layered dielectric (after Komsa and Pasquarello, Phys. Rev. Lett. 110, 095505, 2013), whose permittivity is the slab's own answer to a field in r²SCAN. With a hole the bands' fillings are held, with few or no empty bands, so VASP's warnings of too few bands and of their order are expected. The energy is minimised until a step gains under 3 meV, or for at most 16 steps (twice, if those still gain over 30), in PBEsol from the ground state's orbitals, and then in each other functional from the last one's. That aims at the state which grows out of the ground state, though where the hole pulls an empty level down, electrons can drift into it. Charges are Bader's, from critic2, and count the hole's own. They're only a rough guide to a shift, since a hole makes its atom's basin swell, and the border between two atoms of one element moves easily. So a species' gain of Bader electrons overstates what the hole draws from the slab, most of all where its atom is bonded to the surface. A bond here is a distance within about 0.4 Å of the sum of two covalent radii.", "scale": "The calculation gives only differences, so each functional is made to match one measured line of each element, which no shift depends on: Hf 4f7/2 at 14.2 eV from the Fermi level in hafnium (as given by the X-Ray Data Booklet), with HSE06 made to match r²SCAN on HfCl4 gas instead; N 1s at 405.52 eV in NH3 gas (as given by Jana and Herbert, 2023); C 1s at 290.84 eV in CH4 gas (as given by Wang and Chong, 2025); O 1s at 539.9 eV in H2O gas (as given by Ozaki et al., 2016); Ga 2p3/2 at 1116.4 eV from the Fermi level in gallium (as given by the X-Ray Data Booklet), with HSE06 made to match r²SCAN on GaMe3 gas instead; In 3d5/2 at 443.9 eV from the Fermi level in indium (as given by the X-Ray Data Booklet), with HSE06 made to match r²SCAN on InMe3 gas instead; Zn 2p3/2 at 1021.8 eV from the Fermi level in zinc (as given by the X-Ray Data Booklet), with HSE06 made to match r²SCAN on ZnMe2 gas instead. ", "known_errors": "Our lab check was on OH, water and small molecules on oxides, half of them on TiO₂. r²SCAN missed 14 measured shifts between two lines of one element in one sample by 0.30 eV on average, or 11% of their mean size (HSE06 by 0.31 eV and PBEsol by 0.29 eV), and by 1.1 at most, and had the right sign in 14 of the 14 of 0.2 eV or more. It missed 4 distances between lines of unlike elements by 0.34 eV on average, or 0.16% (HSE06 by 0.26 eV and PBEsol by 0.53 eV), and by 0.5 at most. That met our own marks. It had no case like this one, with such a species on this sort of substrate, so these values' errors may be larger. A transition metal's own line in a compound is less sure: r²SCAN missed 6 measured shifts of Ti, Cr, Fe and Co between gases by 0.45 eV on average, or 18% (HSE06 by 0.30 eV). The scale of Hf, Ga, In and Zn is set in a metallic crystal, and carries over to other materials less well. On such scales r²SCAN's binding energies of gases were off from measurements by -0.1 to +0.1 eV for Sn, -1.2 to -0.3 eV for Ti, -1.1 to -0.3 eV for Cr, +0.3 to +0.4 eV for Fe and +0.2 to +0.9 eV for Co (at most 0.3%), and no other element was tested. A distance between such a line and another element's has that error too, and shifts between like compounds should be surer. On the molecules by which we chose the PAW files, r²SCAN's shifts differed on average from those of all-electron PySCF, whose whole core relaxes, by 0.04 eV for Hf (2%; 3 molecules; 0.25 eV in the final-state part alone), 0.04 eV for N (1%; 8 molecules; 0.02 eV in the final-state part alone), 0.05 eV for C (1%; 10 molecules; 0.03 eV in the final-state part alone), 0.03 eV for O (2%; 8 molecules; 0.05 eV in the final-state part alone), 0.04 eV for Ga (2%; 4 molecules; 0.29 eV in the final-state part alone), 0.04 eV for In (2%; 3 molecules; 0.08 eV in the final-state part alone) and 0.14 eV for Zn (6%; 3 molecules; 0.29 eV in the final-state part alone). In tests on a few insulators and semiconductors, a line moved by 0.03 eV on average and 0.16 at most with the holes twice as far apart, at the same coverage (21 holes, in PBEsol); by 0.03 eV on average and 0.10 at most with a thicker slab (9 holes, in PBEsol); by 0.01 eV on average and 0.08 at most with a finer k-mesh (15 holes, in PBEsol); by 0.03 eV on average and 0.13 at most with a cutoff of 600 eV and exact projectors (9 holes, in r²SCAN). Between our thin slabs of one compound, the distance of the substrate's own lines from each other varies by up to about 0.4 eV (0.7 in SrTiO₃). No shift of a surface species from a free molecule was checked against measurements, and such a one also has the error of the face's vacuum level. The lines are for this coverage, and include the field of the species in the other cells. In three PBEsol tests outside metals, a quarter of the coverage moved a line by 0.14 to 0.37 eV, or 14 to 27% of the species' change to the vacuum level. A line also depends on its structure: bonds 0.02 Å shorter moved one molecule's Hf 4f by 0.22 eV.", "doubts_on_the_structure": ["Each line's atom is described by its bonds in the structure that was used."], "not_calculated": "The lines of 1 further sort of atom in or beside the species.", "substrate": {"about": "Its own lines are of a hole on one atom near the clean slab's middle, which is only 5 Å under its outermost atoms, moved by their initial-state shifts to the mean of that element's atoms there.", "binding_energy_eV": {"In 3d5/2": {"r²SCAN": 448.97, "HSE06": 449.05, "PBEsol": 448.82}, "Ga 2p3/2": {"r²SCAN": 1121.72, "HSE06": 1121.84, "PBEsol": 1121.49}, "Zn 2p3/2": {"r²SCAN": 1025.85, "HSE06": 1025.97, "PBEsol": 1025.75}, "O 1s": {"r²SCAN": 534.55, "HSE06": 534.54, "PBEsol": 534.64}}, "standard_deviation_of_those_atoms'_levels_in_r²SCAN_eV": {"In": 0.35, "Ga": 0.36, "Zn": 0.21, "O": 0.43}, "electronic_permittivity_in_the_slab's_middle_in_r²SCAN": 4.0, "change_of_the_vacuum_level_from_the_clean_face's_in_r²SCAN_eV": -0.73}, "lines": [{"line": "Hf 4f7/2", "atom": "Hf1", "which_is": "Hf in C6H16HfN2, bonded to 2 N, and to 3 O of the surface", "atoms_like_it_with_itself": 1, "bond_lengths_ang": {"N": [2.03, 2.35], "surface O": [1.88, 2.06, 2.27]}, "height_over_the_clean_face's_outermost_heavy_atom_ang": 0.5, "binding_energy_eV": {"r²SCAN": 20.68, "HSE06": 20.71, "PBEsol": 20.31}, "shifts": [{"from": "free Hf(NEtMe)4's Hf bonded to 4 N", "eV": {"r²SCAN": 0.54, "HSE06": 0.58, "PBEsol": 0.45}, "initial-state_part_in_r²SCAN_eV": 1.21, "final-state_part_in_r²SCAN_eV": -0.67}], "in_r²SCAN": {"bader_charge_without_and_with_the_hole_e": [2.43, 2.5], "species'_gain_of_bader_electrons_with_the_hole": 0.52, "correction_for_the_hole's_images_already_included_eV": 3.03}}, {"line": "N 1s", "atom": "N2", "which_is": "N in C6H16HfN2, bonded to 2 C and Hf, and to Ga of the surface", "atoms_like_it_with_itself": 1, "bond_lengths_ang": {"C": [1.48, 1.48], "Hf": [2.35], "surface Ga": [1.92]}, "height_over_the_clean_face's_outermost_heavy_atom_ang": 0.3, "binding_energy_eV": {"r²SCAN": 403.81, "HSE06": 403.98, "PBEsol": 403.89}, "shifts": [{"from": "free Hf(NEtMe)4's N bonded to 2 C and Hf", "eV": {"r²SCAN": 1.05, "HSE06": 1.17, "PBEsol": 0.95}, "initial-state_part_in_r²SCAN_eV": 2.03, "final-state_part_in_r²SCAN_eV": -0.98}], "in_r²SCAN": {"bader_charge_without_and_with_the_hole_e": [-1.28, -1.19], "species'_gain_of_bader_electrons_with_the_hole": 0.32, "correction_for_the_hole's_images_already_included_eV": 2.96}}, {"line": "C 1s", "atom": "C3", "which_is": "C in C6H16HfN2, bonded to 2 H, N and C", "atoms_like_it_with_itself": 2, "bond_lengths_ang": {"H": [1.09, 1.1], "N": [1.48], "C": [1.52]}, "height_over_the_clean_face's_outermost_heavy_atom_ang": 0.2, "binding_energy_eV": {"r²SCAN": 290.6, "HSE06": 290.7, "PBEsol": 290.5}, "shifts": [{"from": "free Hf(NEtMe)4's C bonded to 2 H, N and C", "eV": {"r²SCAN": -0.22, "HSE06": -0.16, "PBEsol": -0.33}, "initial-state_part_in_r²SCAN_eV": 0.74, "final-state_part_in_r²SCAN_eV": -0.96}], "in_r²SCAN": {"bader_charge_without_and_with_the_hole_e": [0.35, -0.79], "species'_gain_of_bader_electrons_with_the_hole": 0.15, "range_of_the_like_atoms'_initial-state_shifts_from_this_one_eV": [0.0, 0.11], "correction_for_the_hole's_images_already_included_eV": 2.96}}, {"line": "N 1s", "atom": "N4", "which_is": "N in C6H16HfN2, bonded to 2 C and Hf", "atoms_like_it_with_itself": 1, "bond_lengths_ang": {"C": [1.45, 1.45], "Hf": [2.03]}, "height_over_the_clean_face's_outermost_heavy_atom_ang": 2.5, "binding_energy_eV": {"r²SCAN": 402.87, "HSE06": 402.97, "PBEsol": 402.96}, "shifts": [{"from": "free Hf(NEtMe)4's N bonded to 2 C and Hf", "eV": {"r²SCAN": 0.12, "HSE06": 0.16, "PBEsol": 0.03}, "initial-state_part_in_r²SCAN_eV": 0.83, "final-state_part_in_r²SCAN_eV": -0.71}], "in_r²SCAN": {"bader_charge_without_and_with_the_hole_e": [-1.3, -1.21], "species'_gain_of_bader_electrons_with_the_hole": 0.24, "correction_for_the_hole's_images_already_included_eV": 3.25}}, {"line": "C 1s", "atom": "C5", "which_is": "C in C6H16HfN2, bonded to 3 H and N", "atoms_like_it_with_itself": 2, "bond_lengths_ang": {"H": [1.09, 1.1, 1.1], "N": [1.45]}, "height_over_the_clean_face's_outermost_heavy_atom_ang": 3.1, "binding_energy_eV": {"r²SCAN": 290.83, "HSE06": 290.9, "PBEsol": 290.73}, "shifts": [{"from": "free Hf(NEtMe)4's C bonded to 3 H and N (the mean of 4 such atoms, at 290.79 eV in r²SCAN, which lie from 290.73 to 290.92)", "eV": {"r²SCAN": 0.04, "HSE06": 0.08, "PBEsol": -0.03}, "initial-state_part_in_r²SCAN_eV": 0.59, "final-state_part_in_r²SCAN_eV": -0.55}], "in_r²SCAN": {"bader_charge_without_and_with_the_hole_e": [0.47, -0.73], "species'_gain_of_bader_electrons_with_the_hole": 0.17, "range_of_the_like_atoms'_initial-state_shifts_from_this_one_eV": [0.0, 0.3], "correction_for_the_hole's_images_already_included_eV": 3.37}}, {"line": "C 1s", "atom": "C6", "which_is": "C in C6H16HfN2, bonded to 3 H and C", "atoms_like_it_with_itself": 1, "bond_lengths_ang": {"H": [1.09, 1.09, 1.1], "C": [1.52]}, "height_over_the_clean_face's_outermost_heavy_atom_ang": -0.6, "binding_energy_eV": {"r²SCAN": 289.58, "HSE06": 289.67, "PBEsol": 289.45}, "shifts": [{"from": "free Hf(NEtMe)4's C bonded to 3 H and C", "eV": {"r²SCAN": -0.53, "HSE06": -0.45, "PBEsol": -0.66}, "initial-state_part_in_r²SCAN_eV": 0.58, "final-state_part_in_r²SCAN_eV": -1.11}], "in_r²SCAN": {"bader_charge_without_and_with_the_hole_e": [-0.05, -1.15], "species'_gain_of_bader_electrons_with_the_hole": 0.09, "correction_for_the_hole's_images_already_included_eV": 2.89}}, {"line": "C 1s", "atom": "C7", "which_is": "C in C6H16HfN2, bonded to 3 H and C", "atoms_like_it_with_itself": 1, "bond_lengths_ang": {"H": [1.09, 1.09, 1.1], "C": [1.52]}, "height_over_the_clean_face's_outermost_heavy_atom_ang": 2.7, "binding_energy_eV": {"r²SCAN": 290.35, "HSE06": 290.43, "PBEsol": 290.25}, "shifts": [{"from": "free Hf(NEtMe)4's C bonded to 3 H and C", "eV": {"r²SCAN": 0.24, "HSE06": 0.32, "PBEsol": 0.15}, "initial-state_part_in_r²SCAN_eV": 0.97, "final-state_part_in_r²SCAN_eV": -0.73}], "in_r²SCAN": {"bader_charge_without_and_with_the_hole_e": [-0.03, -1.1], "species'_gain_of_bader_electrons_with_the_hole": 0.16, "correction_for_the_hole's_images_already_included_eV": 3.33}}, {"line": "O 1s", "atom": "O8", "which_is": "surface O bonded to Ga, and to Hf of the species", "atoms_like_it_with_itself": 1, "bond_lengths_ang": {"Ga": [1.92], "species Hf": [1.88]}, "height_over_the_clean_face's_outermost_heavy_atom_ang": -0.3, "binding_energy_eV": {"r²SCAN": 534.46, "HSE06": 534.45, "PBEsol": 534.57}, "shifts": [{"from": "the substrate's own line", "eV": {"r²SCAN": -0.09, "HSE06": -0.09, "PBEsol": -0.07}, "initial-state_part_in_r²SCAN_eV": -0.39, "final-state_part_in_r²SCAN_eV": 0.3}], "in_r²SCAN": {"bader_charge_without_and_with_the_hole_e": [-1.2, -0.73], "correction_for_the_hole's_images_already_included_eV": 2.94}}, {"line": "Ga 2p3/2", "atom": "Ga9", "which_is": "surface Ga bonded to 3 O, and to N of the species", "atoms_like_it_with_itself": 1, "bond_lengths_ang": {"O": [1.79, 1.84, 1.98], "species N": [1.92]}, "height_over_the_clean_face's_outermost_heavy_atom_ang": -1.4, "binding_energy_eV": {"r²SCAN": 1122.69, "HSE06": 1122.86, "PBEsol": 1122.4}, "shifts": [{"from": "the substrate's own line", "eV": {"r²SCAN": 0.97, "HSE06": 1.02, "PBEsol": 0.91}, "initial-state_part_in_r²SCAN_eV": 1.06, "final-state_part_in_r²SCAN_eV": -0.09}], "in_r²SCAN": {"bader_charge_without_and_with_the_hole_e": [1.75, 2.08], "correction_for_the_hole's_images_already_included_eV": 2.85}}, {"line": "O 1s", "atom": "O10", "which_is": "surface O bonded to Zn and 2 Ga, and to Hf of the species", "atoms_like_it_with_itself": 1, "bond_lengths_ang": {"Zn": [1.94], "Ga": [1.98, 2.09], "species Hf": [2.27]}, "height_over_the_clean_face's_outermost_heavy_atom_ang": -0.6, "binding_energy_eV": {"r²SCAN": 535.53, "HSE06": 535.56, "PBEsol": 535.61}, "shifts": [{"from": "the substrate's own line", "eV": {"r²SCAN": 0.98, "HSE06": 1.03, "PBEsol": 0.96}, "initial-state_part_in_r²SCAN_eV": 0.68, "final-state_part_in_r²SCAN_eV": 0.3}], "in_r²SCAN": {"bader_charge_without_and_with_the_hole_e": [-1.32, -0.82], "correction_for_the_hole's_images_already_included_eV": 2.88}}, {"line": "O 1s", "atom": "O11", "which_is": "surface O bonded to Ga and In, and to Hf of the species", "atoms_like_it_with_itself": 1, "bond_lengths_ang": {"Ga": [1.92], "In": [2.1], "species Hf": [2.06]}, "height_over_the_clean_face's_outermost_heavy_atom_ang": -0.4, "binding_energy_eV": {"r²SCAN": 535.17, "HSE06": 535.22, "PBEsol": 535.23}, "shifts": [{"from": "the substrate's own line", "eV": {"r²SCAN": 0.63, "HSE06": 0.69, "PBEsol": 0.59}, "initial-state_part_in_r²SCAN_eV": 0.37, "final-state_part_in_r²SCAN_eV": 0.26}], "in_r²SCAN": {"bader_charge_without_and_with_the_hole_e": [-1.28, -0.78], "correction_for_the_hole's_images_already_included_eV": 2.89}}], "agreement_of_the_functionals": {"shifts_whose_sign_they_agree_on": 8, "shifts_whose_sign_they_disagree_on": 0, "other_shifts_within_0.1_eV_of_zero_in_one_or_more": 3, "their_mean_span": "0.13 eV, or 27% of the shifts' mean size"}, "clean_face's_top_atoms'_binding_energies_in_r²SCAN_eV": ["O bonded to H, Ga and In, 2.7 Å deep: 535.99", "O bonded to H, Ga and In, 0.3 Å deep: 537.20", "Ga bonded to 4 O, 2.0 Å deep: 1121.90", "Ga bonded to 4 O, 2.5 Å deep: 1122.23", "O bonded to H and Ga, 0.0 Å deep: 536.09", "O bonded to H and Ga, 0.4 Å deep: 536.46", "O bonded to H and 2 Zn, 1.8 Å deep: 536.45", "O bonded to H, In and Zn, 0.5 Å deep: 535.83", "Ga bonded to 5 O, 1.8 Å deep: 1122.26"], "structure": {"about": "In Å, with z along the outward normal. The atoms with lines are numbered, and the rest of the species and the slab's nearest atoms follow.", "cell_ang": [[10.829, 0.0, 0.0], [0.318, 10.751, 0.0], [0.0, 0.0, 26.0]], "atoms": ["Hf1 0.00 0.00 0.00", "N2 -1.94 1.30 -0.22", "C3 -3.28 0.66 -0.27", "N4 0.11 -0.43 1.98", "C5 -0.66 -1.48 2.63", "C6 -4.27 1.43 -1.15", "C7 1.81 1.33 2.19", "O8 -1.07 -1.31 -0.81", "Ga9 -1.19 1.78 -1.92", "O10 0.59 1.92 -1.06", "O11 1.78 -0.44 -0.94", "C 1.03 0.23 2.89", "H 1.15 2.11 1.81", "H 2.39 0.93 1.36", "H 2.51 1.81 2.88", "H 1.73 -0.51 3.31", "H 0.48 0.65 3.75", "H -1.33 -1.96 1.91", "H -1.26 -1.08 3.45", "H 0.00 -2.25 3.05", "C -1.95 2.47 0.68", "H -5.26 0.97 -1.10", "H -3.96 1.38 -2.20", "H -4.35 2.48 -0.86", "H -3.15 -0.35 -0.64", "H -3.66 0.60 0.76", "H -0.97 2.95 0.68", "H -2.16 2.14 1.70", "H -2.69 3.23 0.39", "O -1.19 3.44 -2.58", "O -0.41 0.43 -2.88", "Ga -1.12 -1.38 -2.72", "Ga 1.50 0.68 -2.48", "Zn 0.73 3.73 -1.74", "In 2.62 -2.07 -1.96", "O -3.61 4.86 -1.09", "H 4.72 4.20 -1.47", "H -0.24 5.34 0.02", "O -6.02 -1.50 -1.76", "O 0.39 -2.59 -2.65", "O -2.99 -1.67 -2.99", "O 2.32 -0.55 -3.63", "O 2.54 2.03 -3.22", "O -5.31 -0.07 -4.35", "H -3.60 5.77 -0.77", "O -3.54 3.84 -3.85", "O -2.42 1.08 -4.80", "H -5.63 -2.04 -1.05", "O 0.45 5.35 -0.65", "O 4.21 4.05 -2.27", "H 3.11 2.65 -2.71", "Ga -4.86 -1.46 -3.26", "Ga -2.55 4.72 -2.57"]}, "run_times": ["the ground state of a slab in VASP, in PBEsol and then r²SCAN and then HSE06, with its answer to a field (128 atoms): 2,342 s on 16 vCPUs (AMD EPYC).", "a core hole of a slab in VASP, in PBEsol and then r²SCAN and then HSE06, 11 runs (128 atoms): 1,237 to 2,260 s each on 16 vCPUs (AMD EPYC, Intel Xeon)."]}